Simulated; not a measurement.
{"formula": "Gd2Sn2O7", "space_group": "Fd-3m", "property": "band gap", "method": {"name": "HSE06, without phonons or spin–orbit coupling, but for the values that name the coupling", "program": "dft"}, "notes": ["That is with the moments along c, and is only an estimate, since a magnet's band edges may be other states in the two methods.", "The remaining notes are on the crystal's structure and ground state.", "r²SCAN can choose the wrong magnetic order, or give one to a crystal that really has none."], "values": {"band_gap_eV": 4.53, "gap_type": "direct", "valence_top_at": "Γ", "conduction_bottom_at": "Γ", "least_direct_gap_eV": 4.53, "band_gap_with_spin_orbit_eV": 4.52}, "measured": ["Measured: band gap 4.9 eV (experimental value quoted from Pei et al.)."], "structure": {"origin_choice": 2, "cell": {"a": 10.478}, "sites": [["Gd", "16c", 0, 0, 0], ["Sn", "16d", 0.5, 0.5, 0.5], ["O", "8a", 0.125, 0.125, 0.125], ["O", "48f", 0.4144, 0.125, 0.125]], "relaxed_in": "r²SCAN", "starting_structure": "a calculated one from the Materials Project"}, "ground_state": {"method": "r²SCAN", "program": "dft", "energy_above_hull_meV_per_atom": 0, "band_gap_eV": 3.61, "band_gap_with_spin_orbit_eV": 3.6, "magnetic_order": "antiferromagnetic"}, "notes_on_the_results": {"notes": ["The gap with spin–orbit coupling is HSE06's, less the 0.01 eV that the coupling takes from the gap in r²SCAN on this structure."], "on_the_method": {"known_error": "In our tests on crystals other than halides to which it gave 4 to 6 eV, HSE06 missed 14 measured band gaps by 0.4 eV on average, nearly always too narrow, and 28 edges of absorption by as much, either way."}}, "run_times": {"this_property": ["HSE06 single point with band energies (22 atoms, 16 k-points, bands at 1 k-point, spin-polarised): 98 s on 16 vCPUs (AMD EPYC)."]}}